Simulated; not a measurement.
{"formula": "CaCuSF", "space_group": "P4/nmm", "property": "large polarons", "method": {"name": "r²SCAN, by Fröhlich's model and Feynman's solution of it, from the band masses, the Born charges and the vibrations at Γ", "program": "dft", "known_error": "In our tests on six simple semiconductors and halides, the electrons' coupling lay within 20% of the value that follows from measurements in five (listed by Devreese, arXiv:cond-mat/0004497) and was half of it in CuCl (whose measured phonon we took from memory), and holes, edges of d or f bands and compounds of Pb, Bi or Po weren't tested."}, "notes": ["Masses are in electron masses, at the polar phonons' energy from each band edge, and α is the Fröhlich coupling. The model leaves out short-range forces, which can trap a carrier whatever its α.", "The remaining notes are on the crystal's structure and ground state.", "r²SCAN puts Cu's and Ag's filled d levels too high, so such a compound's gap is typically 0.6 to 1.1 eV too narrow, and can close."], "caution": "Some of these results are doubtful; see the notes after them.", "values": {"electron_frohlich_coupling": 1.43, "electron_polaron_binding_meV": 60, "electron_polaron_mass_m_e": 0.5, "hole_frohlich_coupling": 3.49, "hole_polaron_binding_meV": 156, "hole_polaron_mass_m_e": null, "mean_longitudinal_polar_phonon_meV": 41}, "structure": {"origin_choice": 2, "cell": {"a": 3.784, "c": 8.382}, "sites": [["Ca", "2c", 0.25, 0.25, 0.3402], ["Cu", "2a", 0.75, 0.25, 0], ["S", "2c", 0.25, 0.25, 0.8247], ["F", "2b", 0.75, 0.25, 0.5]], "relaxed_in": "r²SCAN", "starting_structure": "a calculated one, made by putting other elements into a structure from the Materials Project or the Crystallography Open Database and relaxing it with the learned potential PET-OMat"}, "ground_state": {"method": "r²SCAN", "program": "dft", "energy_above_hull_meV_per_atom": 3, "magnetic_order": "none"}, "notes_on_the_results": {"notes": ["ε∞ is 5.13 and ε₀ is 13.9, and 1/ε∞ − 1/ε₀, as a mean over directions, is 0.124. The longitudinal polar modes that screen most lie between 26 and 54 meV.", "Electrons, at Γ: the conductivity mass is 0.38, and α uses ⟨√m⟩² = 0.39. Summed over the polar modes, α is 1.43, and with a mean phonon of 41 meV the length √(ħ/2mω) is 15.5 Å. The polaron is bound by 59.9 meV, and its mass is 0.50.", "Holes, at Γ: the conductivity mass is 2.2, and α uses ⟨√m⟩² = 2.2, over 2 bands. Summed over the polar modes, α is 3.49, and with a mean phonon of 42 meV the length √(ħ/2mω) is 6.4 Å. The polaron is bound by 156 meV, and its mass is 32. With the band's anisotropy, the coupling is taken to add to the polaron's mass as α = 6.97 would in a round band. The bands' mixing, which is left out, would make the polaron heavier. By direction and band, the masses run from about 0.40 to 130 or more, so one mass stands for them only roughly. The polaron's mass counts as no value, since at so strong a coupling it rises steeply with any error in α, and the carrier may trap itself."]}, "run_times": {"this_property": ["r²SCAN DFPT Γ-point phonons, permittivity and Born charges with their ground state (8 atoms, 128 k-points, further k-points of its own for the field's response): 27 s on 16 vCPUs (AMD EPYC).", "r²SCAN single point with band energies (8 atoms, 72 k-points, bands at 49 k-points): 10 s on 4 vCPUs (AMD EPYC).", "Together these used 7.9 vCPU-minutes."]}}